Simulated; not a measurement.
{"formula": "Cr2GeN", "space_group": "Cmcm", "property": "relaxed structure and formation energy", "method": {"name": "r²SCAN", "program": "dft", "known_error": "On magnetic metals in our tests, it missed measured formation enthalpies by 0.08 eV per atom and volumes by 2% on average. Its competing phases and elements may have used any of our builds. Put on one zero, their energies agreed within 0.13 meV per atom in nine of ten, but about one magnetic run in fifty ended in another state."}, "notes": ["A learned potential took the relaxation's first steps, and DFT finished it. No distortion of lower symmetry was looked for, except any that an order of spins or orbitals brings, so the crystal may be unstable against one.", "The hull is built from a list of measured and predicted phases of these elements, in the same method. Most of those were relaxed by a learned potential and then loosely by DFT, which in a few left the potential's cell as it was.", "In our tests the cohesive energies of 22 transition metals missed by 0.4 eV per atom on average, and a compound carries its elements' errors in proportion.", "The states at the Fermi level are averaged over about 0.1 eV.", "Our list of phases has no other structure of this formula, so none was compared.", "r²SCAN can give a metal moments that are too large, or that the real one lacks, and can choose the wrong order."], "structure": {"cell": {"a": 3.052, "b": 4.974, "c": 12.361}, "sites": [["Cr", "8f", 0, 0.3445, 0.0922], ["Ge", "4c", 0, 0.6873, 0.25], ["N", "4a", 0, 0, 0]], "relaxed_in": "r²SCAN", "before_relaxation": {"source": "a calculated one from the Open Quantum Materials Database", "space_group": "P6_3/mmc", "cell": {"a": 2.955, "c": 11.81}, "sites": [["Cr", "4f", "1/3", "2/3", 0.5823], ["Ge", "2c", "1/3", "2/3", 0.25], ["N", "2a", 0, 0, 0]]}}, "values": {"formation_energy_eV_per_atom": -0.352, "energy_above_hull_meV_per_atom": 84, "cohesive_energy_eV_per_atom": 4.26, "band_gap_eV": 0.0, "states_at_fermi_level_per_eV_per_atom": 0.69, "unenhanced_sommerfeld_coefficient_mJ_per_K2_per_mol_of_atoms": 1.62, "density_g_per_cm3": 6.75, "volume_Å3_per_atom": 11.73, "magnetic_order": "antiferromagnetic", "kind_of_order_is_decided_in_this_method": true, "net_moment_μB_per_formula_unit": 0.0, "dimensions_of_bonding": 3, "is_polar": false, "nearest_neighbours_Å": {"Cr–N": 2.06, "Cr–Ge": 2.59}, "neighbours": {"Cr": "3 N at 2.06 Å, 3 Ge (1 at 2.59 and 2 at 2.60 Å) and 9 Cr at 2.76 to 3.05 Å", "Ge": "6 Cr (2 at 2.59 and 4 at 2.60 Å) and 6 Ge (4 at 2.92 and 2 at 3.05 Å)", "N": "6 Cr at 2.06 Å [NCr₆ octahedron, angles 84 to 96°]"}, "lowest_mixture_of_other_formulas": [{"formula": "CrN", "space_group": "Fm-3m", "share_of_atoms": 0.5, "formation_energy_eV_per_atom": -0.862, "structure_is_from": "the Materials Project"}, {"formula": "Cr5Ge3", "space_group": "I4/mcm", "share_of_atoms": 0.4, "formation_energy_eV_per_atom": -0.012, "structure_is_from": "the Materials Project"}, {"formula": "Ge", "share_of_atoms": 0.1}], "energy_above_that_mixture_meV_per_atom": 84}, "notes_on_the_results": {"notes": ["The crystal's relaxation began in space group P6_3/mmc with 8 atoms in the primitive cell, and didn't keep that symmetry.", "Through its 3 N, Cr shares edges with 3 Cr, and corners with 9 Cr (Cr–N–Cr 90 to 180°). That count leaves out Ge.", "The formation energy is relative to antiferromagnetic bcc Cr, diamond Ge and N₂ molecules."]}, "run_times": {"relaxation_and_ground_state": ["The learned potential PET-OMat, first guess at the structure, which DFT may not use (8 atoms): 7 s on 4 vCPUs (Intel Xeon).", "r²SCAN single point, 9 runs (8 atoms): from 6 s (432 k-points, light settings) to 38 s (1,200 k-points, spin-polarised) on 4 vCPUs (Intel Xeon), summing to 2.4 min.", "r²SCAN single point, 7 runs (16 atoms, spin-polarised): from 8 s (216 k-points, light settings) to 35 s (600 k-points) on 16 vCPUs (Intel Xeon), summing to 1.9 min.", "r²SCAN relaxation, 6 runs (spin-polarised): from 7 s (8 atoms, 507 k-points, 5 steps) to 23 s (8 atoms, 507 k-points, 11 steps) on 16 vCPUs, summing to 90 s.", "r²SCAN relaxation (8 atoms, 507 k-points, 7 steps): 14 s on 4 vCPUs (Intel Xeon).", "r²SCAN single point with band energies (16 atoms, 600 k-points, bands at 227 k-points, spin-polarised): 33 s on 16 vCPUs (AMD EPYC).", "Together these used 75 vCPU-minutes."]}}